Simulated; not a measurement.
{"formula": "Ru3IrO8", "space_group": "Immm", "property": "magnetic moments under pressure", "method": {"name": "r²SCAN, from cells of slightly less and more volume with the shape and atoms relaxed, at 0 K", "program": "dft", "known_error": "In our tests of r²SCAN on three strongly magnetic metals, the net moment's fall with pressure was within 12% of the measured one in two of them, but three times too small in YFe₂, and in 29 crystals whose d ln m/d ln V was 1 or more, another meta-GGA found no magnetic order in half, and typically differed by a factor of two in the rest."}, "notes": ["The values leave out spin–orbit coupling.", "The remaining notes are on the crystal's structure and ground state.", "Without a U, r²SCAN can turn an insulating oxide or halide with moments into a metal.", "The magnetic orders were compared without spin–orbit coupling, which is strong on Ru, and can change which is lowest.", "r²SCAN can give a metal moments that are too large, or that the real one lacks, and can choose the wrong order."], "caution": "Some of these results are doubtful; see the notes after them.", "structure": {"cell": {"a": 6.259, "b": 6.347, "c": 6.341}, "sites": [["Ru", "2a", 0, 0, 0], ["Ru", "4f", 0.2507, 0.5, 0], ["Ir", "2b", 0, 0.5, 0.5], ["O", "4i", 0, 0, 0.3058], ["O", "4j", 0.5, 0, 0.3061], ["O", "8n", 0.2496, 0.1941, 0]], "relaxed_in": "r²SCAN", "starting_structure": "an ordered model of a disordered alloy, made by putting other elements into a structure from the Materials Project or the Crystallography Open Database and relaxing it with the learned potential PET-OMat"}, "values": {"log_moment_slope_with_log_volume": null, "hydrostatic_bulk_modulus_GPa": 259}, "ground_state": {"method": "r²SCAN", "program": "dft", "energy_above_hull_meV_per_atom": 0, "magnetic_order": "ferrimagnetic"}, "notes_on_the_results": {"notes": ["With 2% less and more volume (steps of 0.02 in ln V), and the shape and atoms relaxed, in the same magnetic order, the pressure changes by +5.29 and −5.08 GPa, which is a bulk modulus of 259 GPa. Each 1% of volume changes a by 0.19%, b by 0.42% and c by 0.40%.", "The integral of the spin density's size, which is 0.26 μB per atom, changes by −24.08% when squeezed and by +10.10% when stretched. Those make no single slope, as where the spin state changes. The squeezed side alone gives a d ln m/d ln V of 12.04 and the stretched side 5.05, and neither counts as a result."]}, "run_times": {"this_property": ["r²SCAN relaxation in a fixed cell, 6 runs (12 atoms, 9×9×9 k-mesh, spin-polarised): from 22 s (2 steps) to 35 s (5 steps) on 16 vCPUs (AMD EPYC), summing to 2.6 min."]}}